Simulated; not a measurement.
{"formula": "Co7NiSi16", "space_group": "Fm-3m", "property": "thermal expansion", "method": {"name": "the quasi-harmonic approximation to first order (Grüneisen's relation), by finite displacements in r²SCAN", "program": "The DFT code for the forces and stresses, with our own scripts for the phonons and their sums", "known_error": "In our test of r²SCAN on 24 metals, mostly elements, the mean coefficient near 300 K was typically 10% from the measured one, and nine in ten were within 27%."}, "notes": ["The phonons are frozen waves at one special wavevector, in a supercell of 48 atoms, with the crystal pulled and pushed by up to 0.8%.", "The modes and the stiffness are kept as at 0 K, so above 300 K a real crystal's coefficient usually rises further than these do.", "The full quasi-harmonic approximation, which lets the crystal soften as it swells and here, as a simplification, takes each frequency as a straight line in the strain, is no surer than the first order.", "In our test, a finer set of wavevectors typically moved the Grüneisen parameter of a group of modes by under 0.1, but by up to 0.4, and its mean frequency by up to 6%.", "The listed modes are at the volume of 0 K, and their Grüneisen parameters are for pressure from all sides. A single mode's is less sure than a group's, above all at a low frequency.", "Left out are defects, melting and other changes of phase, and any anharmonicity beyond the modes' shift with strain.", "A mean coefficient is over the directions, and at one temperature unless a range is named. The bulk moduli are Reuss's bound. Those at 0 and 300 K are the static lattice's at those temperatures' volumes, so they have only the softening that comes from swelling. The modes are grouped by frequency, and their Grüneisen parameters are weighted by heat capacity. Those, the thermal pressures and any compliances are at the volume of 0 K with zero-point motion, and the mean coefficient is the thermal pressure over three times the modulus there."], "structure": {"cell": {"a": 10.639}, "sites": [["Co", "4a", 0, 0, 0], ["Co", "24d", 0, 0.25, 0.25], ["Ni", "4b", 0.5, 0.5, 0.5], ["Si", "32f", 0.1248, 0.1248, 0.1248], ["Si", "32f", 0.3737, 0.3737, 0.3737]], "relaxed_in": "r²SCAN", "starting_structure": "an ordered model of a disordered alloy, made by putting other elements into a structure from the Materials Project or the Crystallography Open Database and relaxing it with the learned potential PET-OMat"}, "values": {"mean_linear_expansion_at_300_K_1e-6_per_K": 8.2, "mean_linear_expansion_by_temperature_1e-6_per_K": {"100 K": 2.7, "200 K": 6.6, "300 K": 8.2, "400 K": 8.8, "500 K": 9.2, "700 K": 9.5, "1000 K": 9.7, "1300 K": 9.8}, "mean_linear_expansion_from_300_to_1000_K_1e-6_per_K": 9.3, "fully_quasi_harmonic_expansion_at_300_K_1e-6_per_K": 8.5, "mean_gruneisen_parameter_at_300_K": 1.67, "mean_frequency_by_third_of_the_modes_cm-1": {"lowest": 191, "middle": 311, "highest": 377}, "gruneisen_parameter_by_third_of_the_modes": {"lowest": 1.4, "middle": 1.8, "highest": 1.9}, "part_of_mean_expansion_by_third_of_the_modes_1e-6_per_K": {"lowest": 2.4, "middle": 2.8, "highest": 2.9}, "thermal_pressure_at_300_K_MPa_per_K": 4.7, "zero_point_swelling_percent_of_volume": 0.64, "volume_at_300_K_Å3_per_atom": 12.68, "density_at_300_K_g_per_cm3": 5.03, "static_bulk_modulus_GPa": 195, "bulk_modulus_at_0_K_GPa": 190, "bulk_modulus_at_300_K_GPa": 187, "heat_capacity_at_constant_pressure_at_300_K_J_per_K_mol_atoms": 21.5, "specific_heat_at_300_K_J_per_g_K": 0.561, "electrons_part_of_heat_capacity_J_per_K_mol_atoms": 0.2, "calculated_wavevectors": [{"at": "X", "modes_as_cm-1_and_gruneisen_parameter": [[124, 1.6], [129, 1.2], [129, 1.2], [132, 1.1], [132, 1.1], [132, 1.4], [132, 1.4], [137, 1.4], [177, 1.08], [181, 1.04], [181, 1.04], [187, 0.96], [200, 1.54], [203, 1.91], [204, 1.4], [209, 1.6], [236, 1.41], [236, 1.41], [248, 1.24], [248, 1.24], [251, 1.56], [251, 1.56], [256, 1.62], [259, 1.58], [267, 1.64], [270, 1.61], [278, 1.84], [278, 1.84], [281, 1.55], [281, 1.72], [285, 1.7], [288, 1.47], [305, 1.83], [305, 1.83], [305, 1.82], [305, 1.82], [314, 1.73], [317, 1.76], [317, 1.76], [318, 1.72], [322, 1.66], [325, 1.68], [347, 2.03], [347, 2.03], [349, 2.02], [352, 1.78], [353, 1.96], [353, 1.96], [355, 1.8], [358, 1.8], [358, 1.8], [359, 1.94], [359, 1.94], [362, 1.92], [366, 2.02], [366, 2.02], [368, 2.01], [373, 1.98], [374, 2.08], [374, 2.08], [377, 2.03], [378, 2.07], [378, 2.07], [387, 1.82], [388, 1.83], [390, 1.93], [393, 1.91], [394, 1.87], [394, 1.87], [396, 2.15], [397, 2.07], [398, 1.83]]}]}, "ground_state": {"method": "r²SCAN", "program": "dft", "energy_above_hull_meV_per_atom": 0, "magnetic_order": "none"}, "notes_on_the_results": {"notes": ["The wavevectors were chosen by the learned potentials PET-OMAD and PET-MAD, which give 9.9 and 10.8 × 10⁻⁶/K for the mean coefficient, on structures that the potentials relaxed and DFT didn't. In our tests on smaller cells such a set typically missed a denser one's mean coefficient by 1%, and one time in ten by 4%.", "No mode at these wavevectors has a negative Grüneisen parameter.", "In DFT the crystal has no imaginary mode at the wavevectors that were calculated for these numbers, near the volume that zero-point motion gives it. The electrons are smeared by 0.25 eV, which can hide an instability that comes from states near the Fermi level. The crystal is stable throughout the zone in the learned potentials PET-OMAD, PET-MAD and PET-OMat, on structures that the potentials relaxed and DFT didn't.", "A separate calculation of its harmonic spectrum, by frozen waves, found no imaginary mode at its own wavevectors."]}, "run_times": {"this_property": ["The learned potential PET-OMAD, relaxation, and quasi-harmonic phonons in supercells (24-atom unit cell): 3.6 min on 4 vCPUs (AMD EPYC).", "The learned potential PET-MAD, relaxation, and quasi-harmonic phonons in supercells (24-atom unit cell): 5.6 min on 4 vCPUs (AMD EPYC).", "The learned potential PET-OMat, relaxation, and quasi-harmonic phonons in supercells (24-atom unit cell): 3.4 min on 4 vCPUs (AMD EPYC).", "r²SCAN single point, 10 runs (24 atoms, 5×5×5 k-mesh): 15 to 26 s each on 4 vCPUs (AMD EPYC), summing to 3.2 min.", "r²SCAN single point, 14 runs (48 atoms, 60 k-points): 58 s to 1.7 min each on 16 vCPUs (AMD EPYC), summing to 17 min.", "Together these used 5.6 vCPU-hours."]}}